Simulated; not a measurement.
{"formula": "Mo4ZnGeC2", "space_group": "P-6m2", "property": "electric field gradients and quadrupole couplings", "method": {"name": "r²SCAN", "program": "dft", "known_error": "In our tests on 74 crystals, 83 quadrupole couplings of various elements lay typically 10% from the measured ones, and within 25% four times in five, though small ones can be far off."}, "notes": ["The gradients are for atoms at rest. Vzz is the tensor's principal value of largest size. A coupling is the size of eQVzz/h, for the isotope's tabulated quadrupole moment Q (Stone, IAEA, INDC(NDS)-0833, 2021). A site's number counts its element's sites in the structure's order."], "values": {"sites": {"Mo1": {"Vzz_1e21_V_per_m2": 1.06, "asymmetry": 0.0, "isotope": "95Mo", "quadrupole_coupling_size_MHz": 0.566, "highest_NQR_line_MHz": 0.17}, "Mo2": {"Vzz_1e21_V_per_m2": 1.54, "asymmetry": 0.0, "isotope": "95Mo", "quadrupole_coupling_size_MHz": 0.817, "highest_NQR_line_MHz": 0.245}, "Zn": {"Vzz_1e21_V_per_m2": -6.3, "asymmetry": 0.0, "Vzz_axis": "along c", "isotope": "67Zn", "quadrupole_coupling_size_MHz": 18.6, "highest_NQR_line_MHz": 5.58}, "Ge": {"Vzz_1e21_V_per_m2": -13.8, "asymmetry": 0.0, "isotope": "73Ge", "quadrupole_coupling_size_MHz": 65.2, "highest_NQR_line_MHz": 10.9}, "C": {"Vzz_1e21_V_per_m2": 0.21, "asymmetry": 0.0}}}, "structure": {"cell": {"a": 3.086, "c": 12.83}, "sites": [["Mo", "2g", 0, 0, 0.3455], ["Mo", "2h", "1/3", "2/3", 0.1672], ["Zn", "1a", 0, 0, 0], ["Ge", "1d", "1/3", "2/3", 0.5], ["C", "2i", "2/3", "1/3", 0.2531]], "relaxed_in": "r²SCAN", "starting_structure": "a calculated one from the Open Quantum Materials Database"}, "ground_state": {"method": "r²SCAN", "program": "dft", "energy_above_hull_meV_per_atom": 106, "magnetic_order": "none"}, "notes_on_the_results": {"notes": ["At Mo1, Mo2, Ge and C, a coarser mesh of k-points may change the gradient by up to a quarter, or by 0.04 × 10²¹ V/m² where it is small."]}, "run_times": {"this_property": ["r²SCAN single point with electric field gradients (8 atoms, 4,732 k-points): 16 s on 16 vCPUs (Intel Xeon).", "r²SCAN single point with electric field gradients (8 atoms, 2,205 k-points): 20 s on 4 vCPUs (AMD EPYC).", "Together these used 5.6 vCPU-minutes."]}}